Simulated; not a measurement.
{"formula": "Y4Ni2Ag5", "space_group": "P2/m", "property": "plasma frequency and Fermi velocity", "method": {"name": "r²SCAN", "program": "The DFT code and BoltzTraP2 26.3.1", "known_error": "In our tests on 28 metals, its plasma frequencies missed the measured ones by 13% in the median and were mostly too high, most of all in the magnets Fe and FeSn, at 1.7 and 2.6 times the measured."}, "notes": ["BoltzTraP2 interpolated the bands from 4941 irreducible k-points. The sums over the Fermi surface are at 300 K, without spin–orbit coupling. The plasma frequency is Drude's, unscreened. All electrons are taken to have one mean free path λ, which isn't calculated. Correlations that make electrons heavier are left out."], "values": {"plasma_frequency_eV": 3.52, "rms_fermi_velocity_1e5_m_per_s": 3.8, "resistivity_times_mean_free_path_1e-16_ohm_m2": 16.7, "lowest_plasma_frequency_eV": 2.81, "highest_plasma_frequency_eV": 4.06, "resistivity_times_mean_free_path_along_best_axis_1e-16_ohm_m2": 13.2, "resistivity_times_mean_free_path_along_worst_axis_1e-16_ohm_m2": 23.2}, "structure": {"cell": {"a": 7.228, "b": 3.652, "c": 8.838, "beta": 95.95}, "sites": [["Y", "2m", 0.2696, 0, 0.5651], ["Y", "2m", 0.3142, 0, 0.1466], ["Ni", "2n", 0.4333, 0.5, 0.3661], ["Ag", "1b", 0, 0.5, 0], ["Ag", "2n", 0.0484, 0.5, 0.3227], ["Ag", "2n", 0.332, 0.5, 0.8561]], "relaxed_in": "r²SCAN", "starting_structure": "a calculated one from the Alexandria database"}, "ground_state": {"method": "r²SCAN", "program": "dft", "energy_above_hull_meV_per_atom": 47, "magnetic_order": "none"}, "notes_on_the_results": {"notes": ["The plasma frequency is 4.06 eV at 15° from [10−1], 3.57 along b and 2.81 at 22° from the normal to the bc plane, with a root mean square of 3.52. On their own k-mesh, these sums have 0.69 states per eV and atom at the Fermi level.", "The resistivity times λ is 13.2 × 10⁻¹⁶ Ω m² at 12° from [10−1], 16.3 along b and 23.2 at 24° from [101], with a harmonic mean of 16.7."]}, "run_times": {"this_property": ["r²SCAN single point with band energies, 14 runs (11 atoms, 210 k-points): from 11 s (bands at 95 k-points) to 40 s (bands at 988 k-points) on 16 vCPUs (AMD EPYC), summing to 6.1 min.", "BoltzTraP2, band interpolation and Boltzmann transport, 4 runs (11 atoms, 8 bands): from 4 s (95 irreducible k-points) to 17 s (1,800 irreducible k-points) on 4 vCPUs (AMD EPYC), summing to 30 s.", "BoltzTraP2, band interpolation and Boltzmann transport (11 atoms, 8 bands, 4,941 irreducible k-points): 67 s on 32 vCPUs (AMD EPYC).", "Together these used 2.3 vCPU-hours."]}}